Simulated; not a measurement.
{"fragment": "CHC(O)CHCCHC", "formula": "C6H3O", "face": "Ru(0001)", "about": "Part of a network of reactions for the thermal atomic layer deposition of Ru on itself. The slab was cut from the crystal at rev-vdW-DF2's lattice (a = 2.711, c = 4.276 Å), and is 6.4 Å thick, with its lowest 50% of atoms held. In rev-vdW-DF2's tests of this slab with Cl, CO and an adatom, a finer k-mesh than the energies' moved an energy of adsorption by up to 0.01 eV (0.5%), a wider cell (where the site was the same) by 0.01 eV (0.6%), and more held layers by 0.07 eV (3.3%), where the percentages are of those energies' mean size.", "method": "Plane-wave PAW DFT. rev-vdW-DF2 made the structures and vibrations, from starts that learned potentials proposed, and r²SCAN+rVV10, optB88-vdW and RPBE are single points on those structures. optB88-vdW is close kin to rev-vdW-DF2, so their agreement shows little, and RPBE has no dispersion, so it binds large fragments too weakly. A star marks what is adsorbed. Each fragment is alone in its cell on a clean face, where a film that grows is crowded and rough. Energies are electronic, with no zero-point energy unless they say so. The slab is Ru64, with its lowest 32 atoms held, in a cell of 1.02 nm² by 22.5 Å, with a dipole correction. Its k-mesh is 2×2 shifted for structures and 3×3 shifted for energies, which are extrapolated from a Gaussian smearing of 0.2 eV. Each energy had a search for lower electronic states. rev-vdW-DF2's also tested for a magnet, and the other methods have spin only where it found one. Free molecules and solids were relaxed in rev-vdW-DF2 too, in cells and meshes of their own, and each method has one cutoff for them and the slab. Atoms count as bonded within 1.22 times the sum of their covalent radii plus 0.1 Å, and hollows of different stacking aren't told apart. Wavenumbers are with the slab held still, so by the reduced mass the stretch of a bond to one of its atoms is too low, by up to about half where that atom is much the lighter.", "search": "The learned potential PET-MAD relaxed 112 starts, which were made by docking it at random sites. It then tried 96 changes to the lowest. Another learned potential relaxed 144 more starts. DFT relaxed 4 of the proposed structures.", "known_errors": ["Against 9 binding energies of H, O and small molecules on Ru, Rh and Ir, derived from measurements, the mean absolute error was 0.33 eV (29% of the mean size) in rev-vdW-DF2, 0.49 (43%) in r²SCAN+rVV10, 0.33 (29%) in optB88-vdW and 0.29 (25%) in RPBE. In rev-vdW-DF2, all of them were too strong. RPBE's error is mostly that of NH₃ and two alkanes, which it binds too weakly or not at all. In rev-vdW-DF2, 7 differences between them of over 0.2 eV (0.61 on average) were 25% off, and 100% had the right sign. So rev-vdW-DF2 missed our pass mark (0.2 eV and 25%, with differences under 50% off and 85% right in sign). Trends between faces are barely tested. No measured case had a halogen, a precursor or a large ligand, or was on Mo or a compound.", "A random 75 early fragments were searched again, about three times as hard and from another seed. In rev-vdW-DF2 that found a state over 0.1 eV lower (3% of a mean formation energy) in 6 of them, by at most 0.8 eV. The larger ones among them had had about 50 to 65 starts on PET-MAD, where later ones have 112."], "first_starts_that_became_something_else_on_PET-MAD": {"cyclo[C(O)CHCCHCCH]*": 5, "CCHCCHCHCO*": 4, "cyclo[C(CHC)CHC(O)CH]*": 2, "CHCCHCCHC* + O*": 1, "others": 5}, "formation_energy_eV": {"reaction": "6 CH4(g) + H2O(g) → CHC(O)CHCCHC* + 11.5 H2(g)", "rev-vdW-DF2": 6.02, "r²SCAN+rVV10": 6.68, "optB88-vdW": 6.2, "RPBE": 8.58, "range": "2.56 eV, 37% of their mean size (0.66 eV without RPBE)", "signs": "agree"}, "in_rev-vdW-DF2": {"bonded": "C to 3 Ru; C to 1 Ru (×3); C to 2 Ru (×2); O to 1 Ru", "bonds_to_the_slab_Å": {"C1–Ru(s)": [1.99, 2.0, 2.1], "C2–Ru(s)": [2.22], "C4–Ru(s)": [2.1, 2.29], "C5–Ru(s)": [2.21], "C7–Ru(s)": [2.2], "C8–Ru(s)": [2.02, 2.21], "O10–Ru(s)": [2.03]}, "own_bonds_Å": {"C1–C2": 1.43, "C2–C4": 1.44, "C4–C5": 1.45, "C5–C7": 1.45, "C7–C8": 1.47, "C7–O10": 1.32}, "bader_charge_e": -1.53, "bader_charges_e": {"C1": -0.51, "C2": -0.08, "C4": -0.24, "C5": -0.11, "C7": 0.62, "C8": -0.35, "O10": -1.03}, "work_function_eV": {"clean": 5.3, "with_it": 4.94}, "d_band_centre_of_the_bonded_atoms_when_clean_eV": -1.46, "largest_move_of_a_slab_atom_Å": 0.21, "wavenumbers_cm-1": "153 180 254 316 368 380 405 431 453 474 517 561 589 604 656 702 801 832 882 1017 1082 1122 1145 1169 1281 1297 1344 2915 2992 2998", "poses_and_their_eV_above_it_on_the_structures_mesh": [["C to 3 Ru; C to 1 Ru (×3); C to 2 Ru (×2); O to 1 Ru", 0.0], ["C to 3 Ru (×2); C to 1 Ru (×3); C to 2 Ru; O to 1 Ru", 0.04], ["C to 3 Ru (×2); C to 1 Ru (×2); C to 2 Ru", 0.07], ["C to 3 Ru; C to 1 Ru (×3); C to 2 Ru (×2); O to 1 Ru", 0.34]], "structure_Å": "C1 0.00 0.00 1.23; C2 1.09 -0.28 2.11; H3 0.99 -0.98 2.95; C4 2.39 0.25 1.75; C5 3.54 -0.47 2.26; H6 3.36 -1.37 2.87; C7 4.92 -0.07 2.07; C8 5.78 -1.21 1.69; H9 5.76 -2.09 2.36; O10 5.34 1.18 2.03; Ru(s) 1.45 -0.94 0.03; Ru(s) 0.06 1.59 0.04; Ru(s) -1.35 -0.94 0.09; Ru(s) 2.74 1.47 0.07; Ru(s) 4.17 -0.96 0.20; Ru(s) 6.91 -0.95 0.04; Ru(s) 5.50 1.47 0.02"}, "run_times": ["a search for a fragment's poses with the learned potential PET-MAD (74 atoms): 388 s on 16 vCPUs (AMD EPYC).", "relaxations with a learned potential, and not DFT (74 atoms): 26 s on one shared H100.", "rev-vdW-DF2 relaxation of a slab, 5 runs (64 to 74 atoms): 29 to 73 s each on 16 vCPUs (AMD EPYC, Intel Xeon).", "rev-vdW-DF2 single point on a slab, with a search for lower electronic states, 4 runs (64 to 74 atoms): 16 to 310 s each on 16 vCPUs (AMD EPYC).", "r²SCAN+rVV10 single point on a slab, with a search for lower electronic states, 2 runs (64 to 74 atoms): 124 to 130 s each on 16 vCPUs (AMD EPYC).", "optB88-vdW single point on a slab, with a search for lower electronic states, 2 runs (64 to 74 atoms): 32 to 66 s each on 16 vCPUs (AMD EPYC).", "RPBE single point on a slab, with a search for lower electronic states, 2 runs (64 to 74 atoms): 24 to 79 s each on 16 vCPUs (AMD EPYC, Intel Xeon).", "rev-vdW-DF2 force constants of an adsorbate by finite differences in the DFT code, 2 runs (74 atoms): 411 to 1,048 s each on 16 vCPUs (AMD EPYC, Intel Xeon)."]}